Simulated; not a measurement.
{"formula": "Li2FeO2", "space_group": "C2/m", "property": "refractive index and optical absorption", "method": {"name": "r²SCAN+U by independent particles, moved to HSE06's gap, without excitons, local fields, phonons or spin–orbit coupling", "program": "dft", "known_error": "We have no test on magnets, and in our tests on 54 other crystals with direct gaps over 1.2 eV, it missed the refractive index measured below the gap by 3% on average."}, "notes": ["In a magnet one shift for all transitions is crude, and those within an ion's own shell, which colour many such crystals, are missing. Its magnetic order, with its orbitals, has less symmetry than the given structure, and so adds to any difference between polarisations. Domains, or warmth, would average that part out.", "The onsets share the error of HSE06's gap. In our tests on 44 magnetic insulators of 3d metals, HSE06 missed the measured gap, mostly an edge of absorption, by 0.7 eV on average, and was usually too wide.", "The remaining notes are on the crystal's structure and ground state.", "In our tests on oxides, the gap in r²SCAN with a U missed measured ones by 0.5 eV on average, and was about as often too wide as too narrow.", "r²SCAN+U can choose the wrong magnetic order, or give one to a crystal that really has none."], "caution": "The crystal's structure or ground state is in some doubt; see the notes after the results.", "structure": {"cell": {"a": 5.232, "b": 3.299, "c": 5.192, "beta": 93.41}, "sites": [["Li", "4i", 0.3316, 0, 0.6348], ["Fe", "2a", 0, 0, 0], ["O", "4i", 0.3141, 0, 0.2465]], "relaxed_in": "r²SCAN+U (U = 2.5 eV on Fe)", "starting_structure": "a calculated one from the Materials Project"}, "values": {"refractive_index_at_long_wavelengths": 1.87, "electronic_permittivity": 3.5, "refractive_index_at_589_nm": 1.91, "refractive_index_at_589_nm_by_polarisation": {"along b": 1.89, "at 25° from c": 1.91, "at 29° from a": 1.93}, "birefringence_at_long_wavelengths": 0.035, "birefringence_at_589_nm": 0.038, "abbe_number": 30, "onset_of_direct_absorption_at_1_per_μm_eV": 4.1, "onset_above_band_gap_eV": 0.83, "onset_of_direct_absorption_at_10_per_μm_eV": 4.96, "direct_absorption_at_589_nm_per_μm": 0, "efficiency_of_an_ideal_solar_cell_0.5_μm_thick_by_direct_absorption_percent": 0.3}, "ground_state": {"method": "r²SCAN+U", "program": "dft", "energy_above_hull_meV_per_atom": 66, "magnetic_order": "antiferromagnetic"}, "notes_on_the_results": {"notes": ["Every transition is moved up by 0.45 eV, which makes the least direct gap 3.38 eV, as in HSE06. The band gap in HSE06 is 3.27 eV, and without phonons nothing is absorbed between the two.", "The transition across r²SCAN+U's least direct gap is forbidden or nearly so: its Kane energy 2|p|²/m is under 0.01 eV. No transition at that point up to 3.0 eV higher has a mean Kane energy of 1 eV.", "Direct absorption that is under 1 per μm, but can still matter in a thick piece, begins at the least direct gap of 3.38 eV.", "Some polarisation reaches 1 per μm at 4.02 eV, and at 4.24 eV all of them do, a spread of 0.22 eV. The first polarisation lies along b and the last at 12° from a, 90° apart.", "Up to 10 eV, the mean ε₂, smoothed by 0.1 eV, has a peak of 3.6 at 7.5 eV.", "The remaining notes are on the crystal's structure and ground state.", "Another structure of this formula, one from the Materials Project in space group Immm, lies 57 meV per atom below the crystal.", "The lowest calculated mixture of competing phases rests on the fitted energy of Fe, with which that metal's compounds are usually off by 0.1 eV for each of its atoms, and seldom by over 0.3. Alloys and other metal-rich compounds of Fe are left out in r²SCAN+U, and one of them might lower the mixture.", "In its magnetic order, a distortion shifts atoms by up to 0.01 Å, which is averaged out in the structure that is given."]}, "run_times": {"this_property": ["HSE06 single point with band energies (20 atoms, 48 k-points, bands at 8 k-points, spin-polarised): 53 s on 16 vCPUs (Intel Xeon).", "r²SCAN+U single point with independent-particle optics (20 atoms, 216 k-points, 134 bands, k·p interpolation between the k-points, spin-polarised): 82 s on 16 vCPUs (Intel Xeon).", "r²SCAN+U single point with independent-particle optics (20 atoms, 216 k-points, 1 k-point for the optics, 48 empty bands, spin-polarised): 68 s on 16 vCPUs (Intel Xeon).", "Together these used 54 vCPU-minutes."]}}